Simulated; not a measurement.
{"material": "Al0.75Sc0.25N with Y on 8.33% of the cation sites, as a (0001) film at -3% biaxial strain", "series": ["Wurtzites with 4 Y on cation sites, in a cell of 48 formula units, as a film at -3% strain: the host changes", "Al0.75Sc0.25N with 4 X on cation sites, in a cell of 48 formula units, as a film at -3% strain: the element X changes", "Al0.75Sc0.25N with 4 Y on cation sites, in a cell of 48 formula units, as a film: the strain changes", "Al0.75Sc0.25N with n Y on cation sites, in a cell of 48 formula units, as a film at -3% strain: the number n changes"], "method": "Plane-wave PAW DFT in our DFT code, with static nuclei, in a neutral periodic cell of 48 formula units, Al32Sc12Y4N48. Structures were searched with the learned potential PET-MAD, which also proposed the steps, and relaxed on r²SCAN+rVV10's forces at the k-point (¼, ¼, ¼). Values in r²SCAN, PBEsol and LDA are each relaxed again in that functional, on its own lattice, and HSE06's are single points on the r²SCAN+rVV10 structures. Energies, gaps and charges are taken on four k-points that include Γ, after a search for lower electronic states, which also tries spin in the main method, and in the others if the gap is narrow. A gap is between the last filled and the first empty level there, a defect's included. The smooth cutoff is centred at 570 eV, or 510 eV in HSE06. The film is a bulk cell with no surfaces, whose plane is held at this strain from the same composition's stress-free wurtzite phase (positive is tensile). Its height is free. The cations are in one fixed quasi-random arrangement. Coordinations are Hoppe's effective ones, with their weighted bond lengths. The dopants' and vacancies' sites aren't searched again in the reversed state, so it can differ in energy. Uniform reversal is a climbing elastic band on which the columns of atoms along c are held in step. The atoms are otherwise free. A barrier is its top over the starting state. That top wasn't tested for a second unstable direction, so a lower way may lie beside it. The polarisation is half the charge that a reversal moves along c, by Berry phases. Those phases, and the images' and the reversed state's energies, are at (¼, ¼, ¼). The steepest slope is the field along c at which the band's own path would run downhill throughout. Nothing is relaxed in a field, so it only estimates the intrinsic coercive field. Real films switch by nuclei and moving walls, at lower fields. The free path holds no atoms, and its barrier depends on the cell's size. It was searched with PET-MAD, on which its way between the saddles rests. The other methods have only the saddle that is highest in the main one.", "known_errors": ["The checks against measurements give mean differences, for r²SCAN+rVV10 unless another method is named. Our marks were set beforehand. A value's is in brackets, and changes between compositions or stresses have to be within 50% of their size, with 80% going the right way.", "The polarisation, against the remanent one of AlScN, AlBN, AlYN, AlGdN, GaScN and ZnMgO films: 7% off on 15 values (mark 10%); the changes are 37% off; 6 of 6 go the right way. This met our marks.", "The steepest slope of a uniform reversal's energy against its polarisation, in stress-free cells, against alloy films' coercive fields: 4.0 times as large on 9 values (mark 50%). This missed our marks. In clamped AlScN it's 6 times. Films switch by nuclei and moving walls.", "That slope's relative changes, against those of coercive fields: the changes are 39% off; 12 of 14 go the right way. This met our marks.", "Barriers have no measured values. Other dopants weren't checked, nor the effects of vacancies.", "VASP's r²SCAN+rVV10 differs by 1% on 6 barriers (of 228 meV per formula unit on average).", "In undoped crystals, on 24 barriers (of 409 meV per formula unit on average), the differences from the RPA are 3% for r²SCAN+rVV10, 4% for r²SCAN, 8% for PBEsol, 4% for LDA and 2% for HSE06.", "The free path is searched twice, the second time harder, and the lower sound one is kept. ", "Our DFT code warns that the Berry phases' mesh is coarse, but 2×2×4 k-points changed 7 polarisations by 0.2% at most.", "Another quasi-random arrangement of the dopants changed 12 uniform barriers by 4% on average, and 19 meV per formula unit at most."], "doubts": ["Some of these results are doubtful; see the notes after them."], "starting_state": {"r²SCAN+rVV10": {"a_A": 3.185, "c_A": 5.194, "c_over_a": 1.631, "mean_u": 0.3809, "least_and_most_buckling_of_a_column_A": [0.39, 0.74], "volume_per_cation_site_A3": 22.82, "by_element": {"Al": {"coordination": 4.0, "bond_A": 1.888, "bader_charge_e": 2.49}, "Y": {"coordination": 4.0, "bond_A": 2.177, "bader_charge_e": 1.94}, "Sc": {"coordination": 3.9, "bond_A": 2.06, "bader_charge_e": 1.87}, "N": {"coordination": 3.7, "bond_A": 1.928, "bader_charge_e": -2.29}}, "mean_stress_in_the_plane_GPa": -9.9}, "gap_eV": {"r²SCAN+rVV10": 3.71, "HSE06": 4.6}}, "uniform_reversal": {"by the layered hexagonal structure": {"motion": "Each buckled layer flattens, and buckles the other way.", "barrier_meV_per_formula_unit": {"r²SCAN+rVV10": 502.3, "r²SCAN": 505.1, "PBEsol": 452.8, "HSE06": 493.8}, "polarisation_uC_per_cm2": {"r²SCAN+rVV10": 126.9, "r²SCAN": 126.9, "PBEsol": 126.0, "LDA": 127.6}, "steepest_slope_as_a_field_there_and_back_MV_per_cm": {"r²SCAN+rVV10": [39.2, 38.1], "r²SCAN": [39.9, 39.0], "PBEsol": [35.1, 33.7]}, "reversed_state's_energy_meV_per_formula_unit": {"r²SCAN+rVV10": 14.7, "r²SCAN": 14.2, "PBEsol": 12.4, "LDA": 13.4}, "no_field": "In LDA the band takes another way, or is too irregular for one.", "r²SCAN+rVV10": {"anions'_mean_travel_against_the_cations_A": 1.244, "effective_charge_of_an_anion_over_that_travel_e": -2.91, "images": {"charge_switched_uC_per_cm2": [0.0, 3.7, 13.1, 32.1, 59.7, 93.0, 127.2, 161.8, 193.2, 221.0, 240.8, 250.4, 253.9], "energy_meV_per_formula_unit": [0.0, 12.5, 59.8, 158.7, 307.3, 448.4, 501.9, 446.7, 313.8, 167.3, 69.8, 25.6, 14.7], "largest_force_left_eV_per_A": 0.03}}, "top": {"r²SCAN+rVV10": {"a_A": 3.185, "c_A": 4.797, "c_over_a": 1.506, "mean_u": 0.5009, "least_and_most_buckling_of_a_column_A": [-0.02, 0.01], "volume_per_cation_site_A3": 21.07, "by_element": {"Al": {"coordination": 3.2, "bond_A": 1.789, "bader_charge_e": 2.51}, "Y": {"coordination": 4.1, "bond_A": 2.122, "bader_charge_e": 1.92}, "Sc": {"coordination": 3.8, "bond_A": 1.996, "bader_charge_e": 1.85}, "N": {"coordination": 3.0, "bond_A": 1.832, "bader_charge_e": -2.29}}, "mean_stress_in_the_plane_GPa": -41.9}, "gap_eV": {"r²SCAN+rVV10": 2.16, "HSE06": 2.88}}}}, "lowest_free_path_found": {"search": "PET-MAD relaxed 10 paths, towards 1 reversed state. The one that was kept, by its r²SCAN+rVV10 top, began as the route by the layered hexagonal structure, taken by single columns. It has 22 high summits in PET-MAD, of which r²SCAN+rVV10 refined 1.", "barrier_meV_per_formula_unit": {"r²SCAN+rVV10": 68.7, "r²SCAN": 65.9, "PBEsol": 66.1, "LDA": 68.2, "HSE06": 65.4}, "r²SCAN+rVV10": {"barrier_eV_per_cell": 3.3, "barrier_over_the_lowest_uniform_one": 0.14, "columns_at_the_top": {"under a fifth of the way": 14, "on their way": 1, "over four fifths of the way": 9}}, "top": {"r²SCAN+rVV10": {"a_A": 3.185, "c_A": 5.263, "c_over_a": 1.652, "mean_u": 0.4779, "least_and_most_buckling_of_a_column_A": [-0.78, 0.77], "volume_per_cation_site_A3": 23.12, "by_element": {"Al": {"coordination": 3.9, "bond_A": 1.879, "bader_charge_e": 2.5}, "Y": {"coordination": 4.0, "bond_A": 2.194, "bader_charge_e": 1.96}, "Sc": {"coordination": 4.0, "bond_A": 2.063, "bader_charge_e": 1.86}, "N": {"coordination": 3.6, "bond_A": 1.922, "bader_charge_e": -2.29}}, "mean_stress_in_the_plane_GPa": -10.1}, "gap_eV": {"r²SCAN+rVV10": 3.47, "HSE06": 4.26}}}, "changes": {"from": "Al0.75Sc0.25N with Y on 8.33% of the cation sites, as a (0001) film at 0% biaxial strain", "the barrier to uniform reversal by the layered hexagonal structure, in meV per formula unit": {"r²SCAN+rVV10": 227.2, "r²SCAN": 221.4, "PBEsol": 222.5, "HSE06": 223.1, "methods_agree_on_the_sign": "yes among these, but there is no value in LDA"}, "the barrier on the lowest free path found, in meV per formula unit": {"r²SCAN+rVV10": 3.3, "r²SCAN": 3.5, "PBEsol": 4.1, "LDA": 3.4, "HSE06": 3.8, "methods_agree_on_the_sign": "yes"}, "the polarisation that reverses by the layered hexagonal structure, in μC/cm²": {"r²SCAN+rVV10": 18.1, "r²SCAN": 17.6, "PBEsol": 19.0, "LDA": 19.9, "methods_agree_on_the_sign": "yes"}}, "r²SCAN+rVV10_structure_at_the_top_by_the_layered_hexagonal_structure": {"cell_A": [[9.556, 0.0, 0.0], [0.0, 11.034, 0.0], [0.0, 0.0, 9.594]], "fractional_positions": {"Al": "0.0034 0.0063 0.9812; 0.1663 0.2535 0.9766; 0.0119 0.1614 0.2485; 0.1743 0.4040 0.2291; 0.0008 0.9953 0.4585; 0.1713 0.2476 0.4675; 0.0052 0.1466 0.6896; 0.9982 0.4876 0.9880; 0.1676 0.9230 0.2144; 0.9942 0.4954 0.4583; 0.1554 0.7484 0.4699; 0.9819 0.6761 0.7129; 0.1600 0.9167 0.7252; 0.3445 0.1760 0.2213; 0.5047 0.4124 0.2208; 0.5175 0.2499 0.4761; 0.3303 0.4991 0.9656; 0.4849 0.7566 0.9634; 0.4935 0.9289 0.2178; 0.4943 0.7566 0.4776; 0.4986 0.9209 0.7217; 0.8535 0.2324 0.9764; 0.6716 0.1591 0.2030; 0.6638 0.0030 0.4690; 0.8347 0.2366 0.4618; 0.6813 0.1487 0.7409; 0.8334 0.7593 0.9707; 0.8316 0.9336 0.2450; 0.6732 0.5047 0.4673; 0.8271 0.7574 0.4709; 0.6666 0.6864 0.7039; 0.8338 0.9227 0.6928", "Y": "0.1548 0.4131 0.7216; 0.9855 0.6654 0.2255; 0.8245 0.3998 0.7166; 0.6813 0.5249 0.9728", "Sc": "0.1464 0.7463 0.9645; 0.3220 0.0124 0.9716; 0.5189 0.2551 0.9678; 0.3294 0.0016 0.4658; 0.3459 0.1675 0.7165; 0.5089 0.4222 0.7169; 0.3284 0.6637 0.2187; 0.3363 0.4959 0.4675; 0.3268 0.6784 0.7144; 0.6748 0.9759 0.9734; 0.8292 0.3968 0.2244; 0.6523 0.6836 0.2377", "N": "0.0026 0.0002 0.2331; 0.1749 0.2430 0.2324; 0.0097 0.1603 0.4608; 0.1518 0.4091 0.4725; 0.0002 0.9902 0.7065; 0.1583 0.2264 0.7115; 0.0162 0.1635 0.9777; 0.1676 0.4181 0.9771; 0.0110 0.4759 0.2258; 0.1656 0.7638 0.2014; 0.9929 0.6626 0.4655; 0.1548 0.9071 0.4598; 0.9837 0.5211 0.7208; 0.1407 0.7569 0.7353; 0.9629 0.6466 0.9736; 0.1554 0.9200 0.9801; 0.3306 0.0130 0.2228; 0.5129 0.2499 0.2090; 0.3459 0.1848 0.4773; 0.5224 0.4109 0.4784; 0.3277 0.9879 0.7175; 0.5358 0.2454 0.7352; 0.3323 0.1889 0.9624; 0.4928 0.4293 0.9610; 0.3375 0.4806 0.2379; 0.4808 0.7726 0.2353; 0.3250 0.6795 0.4709; 0.5087 0.9181 0.4739; 0.3368 0.5068 0.6985; 0.5059 0.7624 0.7053; 0.3350 0.6605 0.9669; 0.4828 0.9140 0.9656; 0.6619 0.9982 0.2129; 0.8392 0.2217 0.2420; 0.6684 0.1612 0.4627; 0.8306 0.4089 0.4644; 0.6667 0.9899 0.7301; 0.8416 0.2117 0.6971; 0.6937 0.1550 0.9808; 0.8485 0.3914 0.9785; 0.6597 0.5028 0.2165; 0.8183 0.7774 0.2545; 0.6591 0.6690 0.4658; 0.8296 0.9269 0.4721; 0.6669 0.5304 0.7250; 0.8284 0.7620 0.6864; 0.6602 0.7154 0.9742; 0.8625 0.9114 0.9665"}}, "notes_on_the_results": {"doubts": ["In LDA the band by the layered hexagonal structure settled on another way than in r²SCAN+rVV10, so its top (409.2 meV per formula unit) isn't counted as this route's barrier."]}, "run_times": ["one route's r²SCAN+rVV10 relaxations and elastic bands in our DFT code, with starts and steps from PET-MAD (96 atoms): 2,290 s on 8 vCPUs (Intel Xeon).", "a search for paths with PET-MAD, and its r²SCAN+rVV10 saddles in our DFT code, 2 runs (96 atoms): 2,485 to 3,885 s each on 16 vCPUs (Intel Xeon).", "r²SCAN+rVV10 single points in our DFT code, with a search for lower electronic states and Bader charges (96 atoms): 569 s on 8 vCPUs (Intel Xeon).", "the phases, bands and saddle relaxed again in r²SCAN, in our DFT code, with steps from PET-MAD (96 atoms): 1,552 s on 8 vCPUs (Intel Xeon).", "r²SCAN single points in our DFT code, with a search for lower electronic states (96 atoms): 259 s on 8 vCPUs (AMD EPYC).", "the phases, bands and saddle relaxed again in PBEsol, in our DFT code, with steps from PET-MAD (96 atoms): 1,015 s on 8 vCPUs (Intel Xeon).", "PBEsol single points in our DFT code, with a search for lower electronic states (96 atoms): 78 s on 8 vCPUs (Intel Xeon).", "the phases, bands and saddle relaxed again in LDA, in our DFT code, with steps from PET-MAD (96 atoms): 6,547 s on 8 vCPUs (Intel Xeon).", "LDA single points in our DFT code, with a search for lower electronic states (96 atoms): 33 s on 8 vCPUs (Intel Xeon).", "HSE06 single points in our DFT code, with a search for lower electronic states (96 atoms): 663 s on 16 vCPUs (AMD EPYC).", "r²SCAN+rVV10 single points in our DFT code, with a search for lower electronic states and Berry phases (96 atoms): 726 s on 8 vCPUs (Intel Xeon).", "r²SCAN single points in our DFT code, with a search for lower electronic states and Berry phases (96 atoms): 818 s on 8 vCPUs (Intel Xeon).", "PBEsol single points in our DFT code, with a search for lower electronic states and Berry phases (96 atoms): 141 s on 8 vCPUs (Intel Xeon).", "LDA single points in our DFT code, with a search for lower electronic states and Berry phases (96 atoms): 253 s on 8 vCPUs (Intel Xeon)."]}